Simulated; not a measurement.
{"subject": "a clean grain boundary", "material": "Cu (fcc)", "boundary": "Σ21 (4-21)[11-2] symmetric tilt boundary", "method": "Plane-wave PAW DFT in our DFT code, at 0 K, without vibrations or spin–orbit coupling. The cell is a periodic bicrystal of 60 atoms, with two equivalent boundaries about 12 Å apart. r²SCAN relaxed its atoms (to 0.01 eV/Å, from a shaken start in place of the program's test for saddles) and its third vector, with the other two held at r²SCAN's bulk lattice. The boundary's energy is the bicrystal's excess over the perfect crystal, on the same k-points in the plane. The work of separation is the energy to part one boundary into two faces in the same repeat, so it has no plastic work and no larger reconstruction. The faces are as the cut leaves them, and may keep part of the boundary. r²SCAN relaxed the faces on a coarser mesh, and their energy is on the bicrystal's. The values in PBEsol and RPBE are single points on r²SCAN's structures, scaled evenly to each method's own bulk volume. The bicrystal's mesh has 294 k-points, a Gaussian smearing of 0.15 eV is extrapolated to none, and the smooth cutoff's middle is 450 eV in r²SCAN, 450 eV in PBEsol and 450 eV in RPBE. The search for lower electronic states was on for these energies.", "search": "Potentials only proposed the structures. 1,986 trials, many with annealing, varied the grains' slide and the boundary's number of atoms, in repeats of up to 2 coincidence cells. Most ran on the learned potential NEP89, and the learned potential PET-MAD ranked the best. The first two searches, which were independent, ended on the same energy. r²SCAN relaxed 5 candidates, and this is the lowest that ended soundly, or the simplest within 0.003 J/m² plus 0.7% of it. The cut is the weakest that the potential found among 46 flat and wavy ones, with the two weakest compared in r²SCAN.", "lab_check": "This sort missed its lab check, of clean boundaries in metals. The median of three of our higher-energy boundaries stood for a polycrystal. The energies were measured hot, and ours are at 0 K. Works of separation are unchecked.", "our_tests": "These are of samples from all our crystals. Of 62 boundaries searched again, about three times as long and from other seeds, 4 fell by 3 to 5% in energy and no other by over 1%. In 30, grains 1.7 times as thick changed the energy by 1.3% on average (at most 6.5%), and the excess volume by 0.03 Å (10% of its mean). Relaxing 13 again, with no symmetry and the program's own tolerances and test for saddles, left 12 within 0.5%, while one grain of the other transformed. On six, VASP's r²SCAN was within 3% of our DFT code's in the work of separation, and in the energy within 4%, or 0.003 J/m² for a twin of 0.02.", "geometry": {"relation": "The upper grain is the lower one turned by 180° about the boundary's normal.", "disorientation_deg": 44.4, "lower_grain's_directions": {"x": "[11-2]", "y": "[132]"}, "r²SCAN_lattice_constants_A": [3.576, 3.576, 3.576], "in_series": ["symmetric tilt about [11-2], at 44.4° (the tilt angle, which is 0° on (1-10))"]}, "boundary_energy_J_m2": {"r²SCAN": 0.874, "PBEsol": 0.911, "RPBE": 0.71}, "work_of_separation_J_m2": {"r²SCAN": 2.93, "PBEsol": 3.08, "RPBE": 2.04}, "agreement": "The methods agree on the sign of the boundary's energy, and span 23% of r²SCAN's value. The methods agree on the sign of the work of separation, and span 35% of r²SCAN's value.", "r²SCAN_form": {"about": "A bond joins atoms within 3.05 Å. An atom is disturbed if its nearest shells, of twelve or more atoms, lie, as a root mean square, over a tenth of the shortest bond from their places in either grain. A hole's radius is the distance from its middle to the nearest nucleus. Counts are for one boundary.", "excess_volume_A3_per_A2": 0.24, "repeat_in_coincidence_cells": 1, "repeat's_area_A2": 29.3, "the_boundary's_plane_is": "a mirror", "disturbed_atoms_per_nm2": 30.7, "net_bonds_missing_per_nm2": 10.2, "bonds_cut_in_separation_per_nm2": 58.0, "shortest_distances_A": {"bicrystal": {"Cu–Cu": 2.29}, "bulk": {"Cu–Cu": 2.53}}, "roomiest_hole's_radius_A": {"bicrystal": 1.99, "bulk": 1.79}}, "r²SCAN_sites": {"about": "The 10 most disturbed of the boundary's unlike sites, and then the bulk's.", "columns": ["element", "height_over_the_boundary_A", "in_each_repeat", "bonds", "shortest_bond_A", "mean_bond_A", "voronoi_volume_A3", "bader_charge_e"], "rows": [["Cu", 0.0, 1, 10, 2.38, 2.45, 11.3, -0.07], ["Cu", 0.0, 1, 14, 2.51, 2.74, 13.8, 0.09], ["Cu", 0.0, 1, 12, 2.45, 2.59, 12.4, 0.01], ["Cu", 1.15, 2, 11, 2.29, 2.49, 11.2, -0.03], ["Cu", 1.23, 2, 11, 2.44, 2.54, 12.1, -0.01], ["Cu", 1.59, 2, 11, 2.39, 2.57, 12.5, 0.02], ["Cu", 2.82, 2, 12, 2.38, 2.56, 11.7, 0.01], ["Cu", 2.19, 2, 12, 2.38, 2.52, 11.3, -0.01], ["Cu", 2.36, 2, 12, 2.45, 2.56, 11.8, 0.0], ["Cu", 3.33, 2, 12, 2.4, 2.52, 11.3, -0.01], ["Cu", "bulk", null, 12, 2.53, 2.53, 11.4, 0.0]]}, "r²SCAN_other_forms": [{"repeat_in_coincidence_cells": 2, "boundary_energy_J_m2": 0.932, "excess_volume_A3_per_A2": 0.27}, {"repeat_in_coincidence_cells": 1, "boundary_energy_J_m2": 0.943, "excess_volume_A3_per_A2": 0.25}], "r²SCAN_structure": {"about": "The relaxed bicrystal, in Cartesian Å. One boundary lies at z = 11.95, and the other at about 0.", "cell": [[4.379, 0.0, 0.0], [0.0, 6.689, 0.0], [0.0, 0.0, 23.893]], "atoms": ["Cu 0.02 5.70 0.00", "Cu 0.86 3.32 0.00", "Cu 3.68 1.35 0.00", "Cu 1.48 0.95 1.15", "Cu 2.20 5.26 1.23", "Cu 2.90 2.95 1.59", "Cu 3.66 0.42 2.19", "Cu 0.04 4.76 2.36", "Cu 0.69 2.45 2.82", "Cu 1.46 6.65 3.33", "Cu 2.21 4.31 3.60", "Cu 2.89 1.93 3.98", "Cu 3.66 6.18 4.46", "Cu 0.01 3.83 4.79", "Cu 0.71 1.45 5.17", "Cu 1.47 5.71 5.63", "Cu 2.19 3.34 5.97", "Cu 2.90 0.98 6.32", "Cu 3.67 5.24 6.78", "Cu 4.37 2.86 7.16", "Cu 0.72 0.51 7.49", "Cu 1.49 4.76 7.97", "Cu 2.17 2.38 8.34", "Cu 2.92 0.04 8.61", "Cu 3.69 4.24 9.13", "Cu 4.34 1.92 9.58", "Cu 0.72 6.27 9.76", "Cu 1.48 3.74 10.35", "Cu 2.18 1.43 10.72", "Cu 2.90 5.74 10.80", "Cu 4.36 0.99 11.95", "Cu 3.52 3.37 11.95", "Cu 0.70 5.34 11.95", "Cu 2.90 5.74 13.09", "Cu 2.18 1.43 13.18", "Cu 1.48 3.74 13.54", "Cu 0.72 6.27 14.13", "Cu 4.34 1.92 14.31", "Cu 3.69 4.24 14.76", "Cu 2.92 0.04 15.28", "Cu 2.17 2.38 15.55", "Cu 1.49 4.76 15.93", "Cu 0.72 0.51 16.40", "Cu 4.37 2.86 16.73", "Cu 3.67 5.24 17.11", "Cu 2.90 0.98 17.57", "Cu 2.19 3.34 17.92", "Cu 1.47 5.71 18.27", "Cu 0.71 1.45 18.73", "Cu 0.01 3.83 19.11", "Cu 3.66 6.18 19.44", "Cu 2.89 1.93 19.91", "Cu 2.21 4.31 20.29", "Cu 1.46 6.65 20.56", "Cu 0.69 2.45 21.08", "Cu 0.04 4.76 21.53", "Cu 3.66 0.42 21.71", "Cu 2.90 2.95 22.30", "Cu 2.20 5.26 22.66", "Cu 1.48 0.95 22.75"]}, "run_times": ["search for the boundary's low forms, on the learned potential NEP89 (in LAMMPS) and the learned potential PET-MAD, 2 runs: 556 to 870 s each on 16 vCPUs (AMD EPYC).", "r²SCAN relaxation of the bulk, in our DFT code (1 atoms): 13 s on 16 vCPUs (AMD EPYC).", "r²SCAN relaxation of one form of the boundary, with single points of it and of the perfect crystal, in our DFT code, 5 runs (60 to 126 atoms): 198 to 413 s each on 16 vCPUs (AMD EPYC).", "r²SCAN single points of the bicrystal and the perfect crystal, in our DFT code, 2 runs (60 to 64 atoms): 456 to 613 s each on 16 vCPUs (AMD EPYC).", "search for the weakest cut, on the learned potential PET-MAD (60 atoms): 61 s on 16 vCPUs (AMD EPYC).", "r²SCAN relaxation and single point of the cleaved cell, in our DFT code, 2 runs (60 atoms): 596 to 627 s each on 16 vCPUs (AMD EPYC).", "PBEsol relaxation of the bulk, in our DFT code (1 atoms): 12 s on 16 vCPUs (AMD EPYC).", "PBEsol single points of the bicrystal and the perfect crystal, in our DFT code (60 atoms): 437 s on 16 vCPUs (AMD EPYC).", "PBEsol single point of the cleaved cell, in our DFT code (60 atoms): 366 s on 16 vCPUs (AMD EPYC).", "RPBE relaxation of the bulk, in our DFT code (1 atoms): 13 s on 16 vCPUs (AMD EPYC).", "RPBE single points of the bicrystal and the perfect crystal, in our DFT code (60 atoms): 530 s on 16 vCPUs (AMD EPYC).", "RPBE single point of the cleaved cell, in our DFT code (60 atoms): 355 s on 16 vCPUs (AMD EPYC).", "r²SCAN single points of the bicrystal and the perfect crystal, in our DFT code (126 atoms): 433 s on 32 vCPUs (AMD EPYC)."]}